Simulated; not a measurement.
{"formula": "Ba2Zn3As2O2", "space_group": "I4/mmm", "property": "orbital make-up of the electronic states", "method": {"name": "r²SCAN, with Löwdin's projections of the states", "program": "our DFT code", "known_error": "In our tests on 61 crystals, our DFT code and VASP agreed within 0.05 eV on a centre and 1 point on a share nine times in ten, but another choice of orbitals often changes a share by 10 to 60% of itself, and typically moves a centre by 0.1 eV, or by 0.3 for an early metal's d and 0.7 for a metal's p."}, "notes": ["Our DFT code projects the states on free atoms' orbitals, made orthogonal by Löwdin's method, and our own script averages over energy, so counts and shares are approximate.", "A shell's centre is the mean energy of the middle 80% of its filled states, over all its element's atoms, and its marks are the means around their 10% and 90% points. Its count includes its share of the bonds, so a formally empty shell has one too.", "What a shell has below the lowest energy that is counted, as in the 2s bands of N, O and F, is left out, so its count can be short.", "In our tests against measurement (in arXiv:1505.05245 and arXiv:2007.11150), r²SCAN put the d states of Zn and Cd 1.6 to 3.2 eV too high.", "Energies are from the valence-band top, and states are counted down to −12 eV, or −17 for Ba 5p, Zn 3d and As 4s. A shell may have gaps between its marks, so its centre is a mean and needn't be a level. Weight in a distant band can pull a mark far out, and the centre too.", "The shares of the highest filled and the lowest empty state are means over any states that are degenerate with them. Those within 0.3 eV can differ, since a flatter band nearby can outweigh that state.", "The empty d shell of Ba is projected on for the shares, and not for the counts.", "The d shell of Ba is wide enough to take in part of the neighbours' states, so its weight in the filled states can be too high.", "These states are calculated without spin–orbit coupling, which would split Ba 5p.", "The remaining notes are on the crystal's structure and ground state.", "The gap of an oxide of Zn, Cd, In or tetravalent Sn in r²SCAN is often half the real one."], "caution": "Some of these results are doubtful; see the notes after them.", "values": {"filled_shells": {"Ba 5p": {"electrons_per_atom": 5.9, "centre_eV": -12.64, "lower_mark_eV": -13.2, "upper_mark_eV": -11.5}, "Zn 3d": {"electrons_per_atom": 10.0, "centre_eV": -7.13, "lower_mark_eV": -7.5, "upper_mark_eV": -6.4}, "As 4s": {"electrons_per_atom": 1.8, "centre_eV": -10.58, "lower_mark_eV": -12.3, "upper_mark_eV": -5.9}, "As 4p": {"electrons_per_atom": 4.7, "centre_eV": -2.43, "lower_mark_eV": -5.2, "upper_mark_eV": -0.8}, "O 2p": {"electrons_per_atom": 5.3, "centre_eV": -3.01, "lower_mark_eV": -5.7, "upper_mark_eV": -1.8}}, "shares_within_0.3_eV_of_the_valence_band_top_percent": {"As 4p": 84, "Ba 5d": 6, "Zn 3d": 4, "O 2p": 3, "the rest": 3}, "shares_within_0.3_eV_of_the_conduction_band_bottom_percent": {"Ba 5d": 17, "As 4p": 4, "As 4s": 2, "O 2p": 1, "Zn 3d": 1, "the rest": 75}, "shares_of_the_highest_filled_state_percent": {"As 4p": 87, "Zn 3d": 4, "O 2p": 4, "Ba 5d": 3, "the rest": 2}, "shares_of_the_lowest_empty_state_percent": {"Ba 5d": 22, "Zn 3d": 1, "the rest": 77}}, "structure": {"cell": {"a": 4.168, "c": 19.915}, "sites": [["Ba", "4e", 0, 0, 0.4113], ["Zn", "2a", 0, 0, 0], ["Zn", "4d", 0, 0.5, 0.25], ["As", "4e", 0, 0, 0.1753], ["O", "4c", 0, 0.5, 0]], "relaxed_in": "r²SCAN", "starting_structure": "a calculated one from the Materials Project"}, "ground_state": {"method": "r²SCAN", "program": "our DFT code", "energy_above_hull_meV_per_atom": 6, "magnetic_order": "none"}, "notes_on_the_results": {"notes": ["The highest energy at which Ba 5p holds most of the states is −12.20 eV, and the next band begins 0.60 eV above that.", "The rest of the states lies in shells that aren't named, such as most elements' outer s, or in no orbital, as between the atoms. At the conduction-band bottom it is so large that the named shells are a poor description. Most metals' empty p shells aren't projected on, so their neighbours' counts and shares take in part of that weight."]}, "run_times": {"this_property": ["Our DFT code, r²SCAN single point with density of states, 2 runs (9 atoms, 7×7×7 k-mesh, 14×14×14 k-mesh for the density of states): 9 to 18 s each on 16 vCPUs (AMD EPYC).", "Of these, the runs added for the analysis of the shells used 2.4 vCPU-minutes.", "Of these, the runs added for the analysis of the band edges used 4.8 vCPU-minutes."]}}